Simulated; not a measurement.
{"formula": "NaCuPS4", "space_group": "I4/mcm", "property": "relaxed structure and formation energy", "method": {"name": "r²SCAN", "program": "dft", "known_error": "On compounds other than oxides and halides in our tests, it missed measured formation enthalpies by 0.06 eV per atom and volumes by 1.6% on average. Its competing phases and elements may have used any of our builds. Put on one zero, their energies agreed within 0.13 meV per atom in nine of ten, but about one magnetic run in fifty ended in another state."}, "notes": ["A learned potential took the relaxation's first steps, and DFT finished it. No distortion of lower symmetry was looked for, except any that an order of spins or orbitals brings, so the crystal may be unstable against one.", "The hull is built from a list of measured and predicted phases of these elements, in the same method. Most of those were relaxed by a learned potential and then loosely by DFT, which in a few left the potential's cell as it was.", "In our tests the cohesive energies of 22 transition metals missed by 0.4 eV per atom on average, and a compound carries its elements' errors in proportion.", "The formation energy is relative to bcc Na, fcc Cu, black P (measured enthalpies usually start from red P or else from white P, which lies higher) and orthorhombic S₈.", "Our list of phases has no other structure of this formula, so none was compared.", "Its gap is called direct or indirect in the zone of the magnetic cell, which is twice as large as the crystal's primitive cell and folds its bands.", "r²SCAN can choose the wrong magnetic order, or give one to a crystal that really has none."], "caution": "Some of these results are doubtful; see the notes after them.", "structure": {"cell": {"a": 7.357, "c": 12.062}, "sites": [["Na", "4a", 0, 0, 0.25], ["Cu", "4d", 0, 0.5, 0], ["P", "4b", 0, 0.5, 0.25], ["S", "16l", 0.1507, 0.6507, 0.1404]], "relaxed_in": "r²SCAN", "before_relaxation": {"source": "a calculated one, made by putting other elements into a structure from the Materials Project or the Crystallography Open Database and relaxing it with the learned potential PET-OMat", "space_group": "I4/mcm", "cell": {"a": 7.419, "c": 12.09}, "sites": [["Na", "4a", 0, 0, 0.25], ["Cu", "4d", 0, 0.5, 0], ["P", "4b", 0, 0.5, 0.25], ["S", "16l", 0.1507, 0.6507, 0.1416]]}}, "values": {"formation_energy_eV_per_atom": -0.587, "energy_above_hull_meV_per_atom": 9, "cohesive_energy_eV_per_atom": 3.47, "band_gap_eV": 0.54, "gap_is_direct": true, "least_direct_gap_eV": 0.54, "density_g_per_cm3": 2.5, "volume_Å3_per_atom": 23.31, "magnetic_order": "antiferromagnetic", "kind_of_order_is_decided_in_this_method": true, "net_moment_μB_per_formula_unit": 0.0, "dimensions_of_bonding": 3, "is_polar": false, "nearest_neighbours_Å": {"P–S": 2.05, "Cu–S": 2.31, "Na–S": 3.1}, "neighbours": {"Na": "8 S at 3.10 Å", "Cu": "4 S at 2.31 Å [CuS₄ square, angles 86 to 94°]", "P": "4 S at 2.05 Å", "S": "1 P at 2.05 Å, 1 Cu at 2.31 Å (P–S–Cu 87°) and 2 Na at 3.10 Å"}, "lowest_mixture_of_other_formulas": [{"formula": "Cu3PS4", "space_group": "Pmn2_1", "share_of_atoms": 0.381, "formation_energy_eV_per_atom": -0.372, "structure_is_from": "the Materials Project"}, {"formula": "Na4P2S6", "space_group": "C2/m", "share_of_atoms": 0.286, "formation_energy_eV_per_atom": -1.012, "structure_is_from": "the Materials Project"}, {"formula": "Na2P2S6", "space_group": "P2_1/m", "share_of_atoms": 0.238, "formation_energy_eV_per_atom": -0.697, "structure_is_from": "the Materials Project"}, {"formula": "S", "share_of_atoms": 0.095}], "energy_above_that_mixture_meV_per_atom": 9}, "notes_on_the_results": {"notes": ["Through its 8 S, Na shares edges with 4 Na and 4 P, and corners with 8 Cu. Through its 4 S, Cu shares edges with 2 P, and corners with 8 Na. Through its 4 S, P shares edges with 4 Na and 2 Cu.", "Without a U, the gap in r²SCAN of a compound with moments on an open d shell can be several times too narrow."]}, "run_times": {"relaxation_and_ground_state": ["The learned potential PET-MAD, first guess at the structure, which DFT may not use (14 atoms): 13 s on 4 vCPUs (AMD EPYC).", "r²SCAN single point, 4 runs (14 atoms): from 15 s (5×5×5 k-mesh, light settings) to 27 s (128 k-points, spin-polarised, light settings) on 4 vCPUs (Intel Xeon), summing to 81 s.", "r²SCAN single point, 8 runs (spin-polarised): from 7 s to 25 s (both of those: 28 atoms, 64 k-points, light settings) on 16 vCPUs, summing to 1.8 min.", "r²SCAN relaxation (14 atoms, 5×5×5 k-mesh, spin-polarised, 6 steps): 23 s on 16 vCPUs (Intel Xeon).", "r²SCAN single point with band energies, 3 runs (28 atoms, 75 k-points, spin-polarised): from 21 s (bands at 38 k-points) to 44 s (bands at 42 k-points) on 16 vCPUs, summing to 92 s.", "Together these used 65 vCPU-minutes."]}}